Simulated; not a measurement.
{"formula": "Na5FeO4", "space_group": "Pbca", "property": "refractive index and optical absorption", "method": {"name": "r²SCAN+U by independent particles, moved to HSE06's gap, without excitons, local fields, phonons or spin–orbit coupling", "program": "dft", "known_error": "We have no test on magnets, and in our tests on 54 other crystals with direct gaps over 1.2 eV, it missed the refractive index measured below the gap by 3% on average."}, "notes": ["In a magnet one shift for all transitions is crude, and those within an ion's own shell, which colour many such crystals, are missing.", "The onsets share the error of HSE06's gap. In our tests on 44 magnetic insulators of 3d metals, HSE06 missed the measured gap, mostly an edge of absorption, by 0.7 eV on average, and was usually too wide.", "The remaining notes are on the crystal's structure and ground state.", "In our tests on oxides, the gap in r²SCAN with a U missed measured ones by 0.5 eV on average, and was about as often too wide as too narrow.", "r²SCAN+U can choose the wrong magnetic order, or give one to a crystal that really has none."], "caution": "The crystal's structure or ground state is in some doubt; see the notes after the results.", "values": {"refractive_index_at_long_wavelengths": 1.69, "electronic_permittivity": 2.85, "refractive_index_at_589_nm": 1.74, "refractive_index_at_589_nm_by_polarisation": {"along a": 1.74, "along b": 1.72, "along c": 1.75}, "birefringence_at_long_wavelengths": 0.02, "birefringence_at_589_nm": 0.022, "abbe_number": 19, "onset_of_direct_absorption_at_1_per_μm_eV": 3.51, "onset_above_band_gap_eV": 0.05, "onset_of_direct_absorption_at_10_per_μm_eV": 4.68, "direct_absorption_at_589_nm_per_μm": 0, "efficiency_of_an_ideal_solar_cell_0.5_μm_thick_by_direct_absorption_percent": 1.2}, "structure": {"cell": {"a": 5.934, "b": 17.949, "c": 10.314}, "sites": [["Na", "8c", 0.0696, 0.1395, 0.2009], ["Na", "8c", 0.079, 0.0653, 0.939], ["Na", "8c", 0.0915, 0.5015, 0.163], ["Na", "8c", 0.1089, 0.6709, 0.8282], ["Na", "8c", 0.1094, 0.7485, 0.5823], ["Fe", "8c", 0.1703, 0.1236, 0.46], ["O", "8c", 0.1455, 0.6211, 0.0505], ["O", "8c", 0.1981, 0.5446, 0.3675], ["O", "8c", 0.2408, 0.6251, 0.6373], ["O", "8c", 0.2377, 0.7124, 0.3733]], "relaxed_in": "r²SCAN+U (U = 2.5 eV on Fe)", "starting_structure": "a measured one from the Crystallography Open Database"}, "ground_state": {"method": "r²SCAN+U", "program": "dft", "energy_above_hull_meV_per_atom": 2, "magnetic_order": "antiferromagnetic", "kind_of_order_is_decided_in_this_method": false}, "notes_on_the_results": {"notes": ["Every transition is moved up by 0.91 eV, which makes the least direct gap 3.46 eV, as in HSE06. That is also its band gap.", "The transition across r²SCAN+U's least direct gap, at Γ, is weak: its Kane energy 2|p|²/m is 0.56 eV, as a mean over polarisations (0.00 along a, 1.7 along b and 0.00 along c). That is summed over the 2 transitions within about 0.03 eV of the lowest. The first transition at that point whose mean Kane energy is 1 eV or more lies 1.75 eV higher.", "Some polarisation reaches 1 per μm at 3.48 eV, and at 3.63 eV all of them do, a spread of 0.16 eV. By axis, it is first reached at 3.51 eV along a, 3.48 eV along b and 3.63 eV along c.", "Up to 10 eV, the mean ε₂, smoothed by 0.1 eV, has peaks of 2.6 at 5.6 eV, 3.1 at 6.8 eV and 3.3 at 7.8 eV.", "The remaining notes are on the crystal's structure and ground state.", "The magnetic order is undecided, since the lowest states are too close to rank with confidence."]}, "run_times": {"this_property": ["HSE06 single point with band energies (80 atoms, 6 k-points, bands at 1 k-point, spin-polarised): 2.8 min on 32 vCPUs (Intel Xeon).", "r²SCAN+U single point with independent-particle optics (80 atoms, 40 k-points, 20-point k-mesh for the optics, 615 bands, k·p interpolation between the k-points, spin-polarised): 6.1 min on 16 vCPUs (AMD EPYC).", "r²SCAN+U single point with independent-particle optics (80 atoms, 40 k-points, 1 k-point for the optics, 163 empty bands, spin-polarised): 9.7 min on 16 vCPUs (AMD EPYC).", "Together these used 5.7 vCPU-hours."]}}